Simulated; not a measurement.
{"material": "amorphous SiO₂/largely crystalline HfO₂ with an oxide layer of 50% W and 50% Yb, at 10.9×10¹⁴ cations/cm²", "family": "thinner and thicker dipole layers between amorphous silica and largely crystalline hafnia", "design": {"dopant": "Yb", "codopant": "W", "share": 50, "cations": 12}, "added_cations_1e14_per_cm2": {"W": 5.44, "Yb": 5.44}, "method": "Learned potentials made this structure. NEP89 quenched the two films, and PET-MAD relaxed them, and then, with every mass set to 25 u, melted the middle of the stack at 5000 K, held it at 3200 K for 4.5 ps, cooled it to 1400 K in 9 ps and then to 100 K, and relaxed it. r²SCAN in VASP at 420 eV (PAW, Γ point, dipole correction) then relaxed it for up to 12 steps, towards 0.12 eV/Å. Atoms tagged 0 stayed where the potentials put them, and those tagged 2 moved as one body. A threshold shift is the vacuum step of a blank, which is the same stack with a layer of HfO₂, less this stack's. The learned potential is poor for open 4f shells, so it melted Lu in place of Yb, and only the DFT relaxation tells the two apart. There Yb is trivalent, with its 4f electrons held in the core, so their levels are left out of the gap. Our DFT code has no PAW file of Eu, Gd or Yb with 4f in the core, so VASP calculated these cells. The undoped ones are our DFT code's. The blank's layer has as many cations as this one. What HSE06 adds to the blank is taken from a blank with eight. No cell was tested for whether bonds still join the silica to the hafnia.", "check_against_measurements": "At this dose the method failed its check. With La, Al and Y, mean shifts from the blank were 0.37 V off, where predicting no shift gives 0.29, though the three came out in the measured order. From the stack with no layer, which wasn't the check's zero, they were 0.20 V off. The measured values were interpolated or scaled from other doses, and the other elements and quantities are unchecked at this one. No measured shift was compared for W. No measured shift was compared for Yb.", "limits": "There is no silicon channel, gate metal or fixed charge, and the layer was put at the interface by hand. The potentials have no explicit long-range electrostatics. PET-MAD's energies favour large dipoles more than r²SCAN's do, so it probably exaggerates differences between layers. The slab's free faces can set its gap. The melt's height is fixed by an assumed volume for each oxide, which the added thickness mostly repeats.", "note": "This is one small glass. Its step scatters from glass to glass by 0.6 to 1.2 V, depending on the layer, so only the mean of many is a prediction. A state's shares are of its weight inside VASP's PAW spheres, and another division would give other shares.", "zero_of_the_shifts": "The blank only adds HfO₂ to HfO₂, which should shift nothing, yet its vacuum step lies 0.41 ± 0.05 V from that of the stack with no layer, for an unknown cause. So the zero of these shifts is unsure by about that much, and those from the blank were mostly more negative than the measured ones. This layer's mean shift is negative from the blank and positive from the stack with no layer, so the calculation doesn't show which way it moves a threshold.", "threshold_shift_of_all_cells_V": {"mean": -0.281, "standard_error": 0.092, "cells": 128, "mean_from_the_stack_with_no_layer": 0.129}, "r2SCAN": {"vacuum_step_hafnia_less_silica_eV": -2.098, "slab_gap_eV": 2.586, "highest_filled_state_shares": {"O": 0.94, "Si": 0.01, "Hf": 0.0, "Yb": 0.05, "W": 0.0}, "lowest_empty_state_shares": {"O": 0.19, "Si": 0.0, "Hf": 0.06, "Yb": 0.03, "W": 0.73}, "threshold_shift_V": 0.7, "largest_force_left_eV_per_angstrom": 0.891, "dopants": {"W": {"effective_coordination_number": 4.72, "oxygen_bond_angstrom": 1.857, "share_of_its_oxygens_on_Si": 0.0, "share_of_its_oxygens_on_Hf": 0.61}, "Yb": {"effective_coordination_number": 5.56, "oxygen_bond_angstrom": 2.207, "share_of_its_oxygens_on_Si": 0.17, "share_of_its_oxygens_on_Hf": 0.5}}, "Si_O_Si_bridges": 46, "oxygens_on_one_Si": 4, "O_O_bonds": 0}, "structure_from_the_learned_potentials": {"cell_angstrom": [10.5, 10.5, 32.0], "elements": "O Si O O O Si Si Si Si O O Si O O Si O O Si O O O Si O O O O O Si Si Si O O O O O Si O Si O Si O O O Si Si O O O Si Si O O Si O Si O O O O O O Si O O Si O O O O O O Si Hf O O Hf O Hf O Hf O O Hf O Hf O O O O O Hf Hf Hf O O Hf O O O Hf O Hf O Hf O O O O Hf Hf Hf Hf O Hf O O O Hf O O O O O Hf O Hf O O O O Hf O O O O Hf O O O O O Hf O O O O Yb O O O Yb O Yb O O W O O O W O O W O W W O Yb O O W O O O O O O O O O Yb O Yb", "tags": "000101101000011110101101111000110100010111000001100111101000011001010111222211211122221111112221221122221111221112222112212122111112211121222211111111111111111111111111111111111111111", "positions_angstrom": [[9.705, 2.914, 5.444], [5.353, 4.503, 6.854], [2.316, 9.972, 5.968], [6.232, 3.646, 10.708], [0.91, 6.389, 7.784], [9.289, 6.263, 12.083], [5.111, 0.478, 13.091], [0.956, 6.766, 6.185], [1.684, 7.115, 11.787], [6.154, 0.969, 8.05], [7.594, 1.298, 5.882], [10.492, 2.656, 8.594], [0.578, 3.699, 7.498], [7.503, 8.571, 10.481], [4.988, 2.692, 11.096], [1.545, 7.268, 10.17], [2.173, 10.145, 10.406], [9.18, 1.547, 6.22], [5.402, 9.975, 10.099], [6.654, 5.392, 6.475], [1.206, 3.565, 11.764], [2.3, 9.991, 12.037], [1.204, 1.643, 8.972], [9.053, 10.17, 12.948], [8.207, 6.939, 13.017], [5.593, 1.803, 12.28], [9.339, 4.637, 12.21], [7.882, 5.614, 7.481], [3.874, 9.891, 6.505], [2.011, 6.292, 8.97], [0.239, 6.892, 12.459], [6.378, 6.251, 10.114], [5.508, 2.968, 6.338], [2.595, 5.812, 12.083], [10.183, 0.298, 5.871], [0.75, 9.684, 6.434], [4.953, 0.424, 5.802], [7.714, 7.145, 9.784], [9.308, 1.839, 7.819], [2.456, 4.434, 11.249], [10.134, 0.014, 10.374], [3.773, 3.604, 11.581], [0.666, 5.363, 5.362], [6.073, 1.426, 6.484], [3.725, 6.947, 6.667], [9.153, 5.271, 6.636], [5.13, 4.514, 8.476], [2.257, 4.832, 9.666], [10.12, 3.425, 11.497], [10.303, 4.247, 6.177], [4.221, 5.457, 6.21], [9.908, 3.395, 9.89], [0.961, 0.084, 9.435], [7.726, 0.608, 10.893], [6.321, 4.73, 9.556], [3.804, 10.355, 8.069], [9.575, 2.046, 12.104], [2.442, 7.147, 5.731], [4.506, 8.368, 6.43], [0.769, 9.697, 8.067], [0.193, 8.203, 5.968], [6.718, 9.865, 10.993], [6.22, 9.772, 12.592], [7.91, 7.113, 8.131], [4.909, 0.551, 9.019], [2.382, 8.405, 12.397], [7.689, 4.542, 8.702], [4.429, 1.854, 9.826], [3.37, 6.848, 8.264], [3.73, 0.067, 12.449], [9.027, 6.531, 10.484], [9.209, 0.552, 11.601], [0.922, 6.483, 26.2], [0.914, 2.48, 24.632], [0.922, 5.006, 24.816], [4.42, 1.229, 26.212], [0.713, 3.437, 21.042], [0.987, 2.127, 22.518], [2.672, 5.332, 26.632], [9.563, 4.649, 21.42], [2.419, 6.433, 19.34], [6.151, 6.157, 22.591], [6.17, 3.892, 25.106], [6.172, 0.08, 26.638], [0.918, 1.226, 26.211], [7.918, 10.259, 24.817], [6.12, 0.949, 22.414], [2.809, 0.975, 22.482], [2.919, 9.024, 22.947], [0.576, 5.974, 20.924], [6.172, 4.711, 21.055], [4.522, 2.178, 22.489], [7.921, 6.482, 26.202], [4.417, 7.729, 24.624], [0.92, 10.261, 24.81], [7.675, 6.777, 18.926], [2.669, 2.522, 26.586], [7.915, 2.482, 24.626], [4.988, 3.013, 20.706], [3.992, 2.174, 18.979], [6.173, 7.772, 26.58], [7.92, 1.23, 26.21], [4.421, 10.257, 24.823], [2.67, 3.89, 25.11], [9.502, 6.163, 22.894], [1.274, 8.409, 21.29], [4.077, 0.489, 20.433], [5.927, 4.323, 15.073], [6.17, 9.144, 25.108], [9.669, 9.146, 25.096], [0.837, 7.64, 19.4], [2.399, 4.876, 20.809], [0.926, 0.343, 21.288], [4.421, 6.476, 26.207], [2.664, 7.775, 26.577], [9.663, 2.526, 26.588], [7.916, 7.732, 24.617], [0.783, 7.126, 22.694], [2.573, 6.293, 22.704], [9.671, 5.337, 26.63], [4.42, 5.006, 24.817], [7.122, 0.195, 18.61], [9.671, 7.777, 26.567], [4.389, 7.292, 22.522], [4.417, 2.478, 24.627], [2.669, 9.143, 25.102], [4.321, 5.729, 20.984], [8.165, 2.881, 16.028], [9.645, 3.51, 23.047], [6.104, 8.688, 22.875], [7.773, 7.356, 22.568], [9.672, 0.082, 26.628], [6.17, 5.33, 26.63], [10.194, 5.103, 15.777], [2.831, 0.878, 17.88], [7.834, 2.076, 22.522], [2.666, 0.08, 26.631], [8.022, 6.011, 20.84], [7.92, 5.009, 24.815], [0.922, 7.731, 24.613], [6.167, 2.523, 26.581], [9.668, 3.894, 25.111], [6.144, 3.514, 22.979], [9.742, 8.863, 22.909], [7.646, 5.923, 16.926], [0.304, 2.167, 15.307], [0.141, 0.089, 14.633], [2.721, 3.511, 22.766], [6.246, 8.085, 19.371], [7.366, 0.057, 15.76], [4.45, 6.951, 18.96], [8.165, 0.649, 20.913], [9.89, 7.102, 16.486], [1.965, 9.958, 15.704], [1.076, 8.23, 17.458], [9.535, 10.026, 21.333], [8.216, 8.318, 17.499], [6.246, 7.308, 14.88], [5.223, 2.48, 17.579], [2.68, 9.891, 21.25], [4.11, 8.505, 20.889], [10.224, 3.297, 17.951], [6.131, 5.88, 15.905], [10.006, 9.43, 19.719], [2.444, 9.666, 17.384], [8.173, 10.125, 17.294], [8.081, 8.694, 21.114], [7.811, 8.724, 13.965], [6.172, 5.428, 19.159], [9.663, 1.021, 22.734], [9.878, 3.37, 16.263], [5.137, 0.808, 14.623], [9.547, 8.727, 15.2], [2.832, 3.687, 19.312], [1.162, 0.206, 12.862], [3.929, 8.745, 17.448], [4.729, 6.128, 16.936], [7.926, 3.444, 21.034], [9.768, 0.343, 17.21], [9.737, 6.638, 18.673], [6.212, 9.846, 20.675], [2.166, 9.443, 19.414], [6.151, 2.209, 15.781]]}, "structure_after_r2SCAN": {"cell_angstrom": [10.5, 10.5, 32.0], "elements": "O Si O O O Si Si Si Si O O Si O O Si O O Si O O O Si O O O O O Si Si Si O O O O O Si O Si O Si O O O Si Si O O O Si Si O O Si O Si O O O O O O Si O O Si O O O O O O Si Hf O O Hf O Hf O Hf O O Hf O Hf O O O O O Hf Hf Hf O O Hf O O O Hf O Hf O Hf O O O O Hf Hf Hf Hf O Hf O O O Hf O O O O O Hf O Hf O O O O Hf O O O O Hf O O O O O Hf O O O O Yb O O O Yb O Yb O O W O O O W O O W O W W O Yb O O W O O O O O O O O O Yb O Yb", "tags": "000101101000011110101101111000110100010111000001100111101000011001010111222211211122221111112221221122221111221112222112212122111112211121222211111111111111111111111111111111111111111", "positions_angstrom": [[9.705, 2.914, 5.444], [5.353, 4.503, 6.854], [2.316, 9.972, 5.968], [6.263, 3.621, 10.714], [0.91, 6.389, 7.784], [9.373, 6.209, 12.13], [5.069, 0.381, 13.0], [0.956, 6.766, 6.185], [1.74, 7.098, 11.792], [6.154, 0.969, 8.05], [7.594, 1.298, 5.882], [10.492, 2.656, 8.594], [0.578, 3.699, 7.498], [7.567, 8.538, 10.497], [5.033, 2.664, 11.137], [1.536, 7.244, 10.184], [2.134, 10.095, 10.376], [9.18, 1.547, 6.22], [5.444, 9.932, 10.036], [6.654, 5.392, 6.475], [1.277, 3.462, 11.752], [2.285, 9.961, 11.996], [1.204, 1.643, 8.972], [9.02, 10.068, 12.984], [8.355, 6.779, 13.208], [5.644, 1.761, 12.325], [9.47, 4.593, 12.242], [7.882, 5.614, 7.481], [3.874, 9.891, 6.505], [2.011, 6.292, 8.97], [0.298, 6.916, 12.492], [6.394, 6.233, 10.131], [5.508, 2.968, 6.338], [2.598, 5.766, 12.093], [10.183, 0.298, 5.871], [0.75, 9.684, 6.434], [4.953, 0.424, 5.802], [7.741, 7.111, 9.794], [9.308, 1.839, 7.819], [2.491, 4.391, 11.245], [10.116, 0.009, 10.386], [3.831, 3.603, 11.602], [0.666, 5.363, 5.362], [6.073, 1.426, 6.484], [3.725, 6.947, 6.667], [9.153, 5.271, 6.636], [5.13, 4.514, 8.476], [2.265, 4.826, 9.673], [10.182, 3.349, 11.516], [10.303, 4.247, 6.177], [4.221, 5.457, 6.21], [9.917, 3.359, 9.916], [0.933, 0.083, 9.428], [7.726, 0.582, 10.953], [6.322, 4.713, 9.56], [3.804, 10.355, 8.069], [9.603, 1.994, 12.16], [2.442, 7.147, 5.731], [4.506, 8.368, 6.43], [0.769, 9.697, 8.067], [0.193, 8.203, 5.968], [6.74, 9.823, 10.951], [6.161, 9.667, 12.513], [7.91, 7.113, 8.131], [4.909, 0.551, 9.019], [2.481, 8.386, 12.361], [7.689, 4.542, 8.702], [4.453, 1.824, 9.876], [3.37, 6.848, 8.264], [3.682, 0.163, 12.297], [9.024, 6.491, 10.553], [9.216, 0.498, 11.653], [1.15, 4.921, 25.717], [1.142, 0.919, 24.149], [1.15, 3.444, 24.333], [4.648, -0.333, 25.73], [1.11, 2.186, 20.649], [1.23, 0.787, 22.073], [2.9, 3.77, 26.15], [9.817, 3.21, 20.715], [2.592, 5.187, 18.746], [6.381, 4.721, 22.046], [6.397, 2.33, 24.623], [6.4, -1.481, 26.156], [1.146, -0.336, 25.729], [8.146, 8.698, 24.335], [6.349, -0.46, 22.031], [3.024, -0.545, 22.238], [3.056, 7.462, 22.521], [0.72, 4.724, 20.302], [6.436, 3.394, 20.467], [4.735, 0.758, 22.03], [8.148, 4.92, 25.72], [4.644, 6.168, 24.142], [1.148, 8.699, 24.328], [7.87, 5.886, 18.66], [2.897, 0.961, 26.104], [8.143, 0.92, 24.144], [5.241, 1.702, 20.296], [4.41, 0.975, 18.544], [6.4, 6.21, 26.097], [8.147, -0.331, 25.728], [4.649, 8.695, 24.341], [2.898, 2.329, 24.628], [9.755, 4.671, 22.351], [1.331, 7.16, 20.841], [4.29, -0.774, 20.191], [6.398, 3.885, 14.422], [6.398, 7.582, 24.625], [9.897, 7.585, 24.614], [1.046, 6.457, 18.893], [2.582, 3.676, 20.15], [1.185, -0.917, 20.82], [4.648, 4.915, 25.725], [2.892, 6.213, 26.095], [9.89, 0.965, 26.106], [8.144, 6.17, 24.135], [0.97, 5.704, 22.162], [2.744, 4.824, 22.072], [9.899, 3.775, 26.147], [4.647, 3.444, 24.334], [6.672, -0.692, 18.412], [9.898, 6.216, 26.085], [4.6, 5.832, 22.032], [4.644, 0.916, 24.144], [2.896, 7.581, 24.62], [4.533, 4.408, 20.413], [8.333, 2.476, 16.132], [9.874, 2.021, 22.468], [6.358, 7.211, 22.396], [8.049, 5.894, 22.06], [9.899, -1.479, 26.145], [6.398, 3.769, 26.148], [10.366, 4.426, 15.916], [3.189, -0.273, 17.569], [8.06, 0.693, 22.04], [2.893, -1.482, 26.148], [8.273, 4.634, 20.336], [8.147, 3.448, 24.332], [1.15, 6.17, 24.131], [6.395, 0.961, 26.099], [9.896, 2.332, 24.629], [6.386, 2.047, 22.534], [9.857, 7.35, 22.441], [7.753, 5.465, 16.471], [0.481, 1.591, 15.84], [0.179, -0.234, 14.649], [2.978, 1.954, 22.463], [6.251, 6.992, 18.908], [7.301, -0.319, 15.655], [4.652, 5.694, 18.498], [8.348, -0.819, 20.514], [9.778, 6.617, 16.138], [1.917, 9.163, 15.402], [1.199, 7.222, 16.997], [9.812, 8.623, 20.886], [8.311, 7.717, 17.469], [6.152, 7.029, 14.613], [5.525, 1.823, 17.258], [2.892, 8.549, 20.903], [4.281, 7.148, 20.499], [9.995, 2.996, 18.485], [6.297, 5.408, 15.367], [10.281, 8.303, 19.211], [2.611, 8.605, 16.959], [8.019, 9.518, 17.208], [8.359, 7.174, 20.483], [7.68, 8.629, 13.946], [6.444, 4.376, 18.689], [9.905, -0.445, 22.272], [9.985, 2.84, 16.668], [5.082, 0.519, 14.553], [9.381, 8.601, 15.302], [3.113, 2.372, 18.809], [1.122, 0.1, 12.857], [4.047, 7.658, 16.716], [4.896, 5.11, 16.436], [8.099, 2.06, 20.54], [9.395, 0.005, 17.576], [9.851, 5.803, 18.165], [6.352, 8.571, 20.348], [2.472, 8.154, 18.972], [6.381, 1.819, 15.472]]}, "run_times": ["melt and quench of 2 cells with the learned potential PET-MAD, 64 runs (183 atoms): 2,363 to 5,221 s each on 4 vCPUs (AMD EPYC, Intel Xeon).", "r²SCAN relaxation in VASP, 128 runs (183 atoms): 1,918 to 6,652 s each on 16 vCPUs (AMD EPYC, Intel Xeon).", "HSE06 single point in VASP, 4 runs (183 atoms): 1,917 to 3,871 s each on 16 vCPUs (AMD EPYC)."]}